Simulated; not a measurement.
{"formula": "SrSO4", "space_group": "Pnma", "property": "Bader charges", "method": {"name": "r²SCAN, with Bader's analysis of the density", "program": "our DFT code", "known_error": "In our tests on over 100 crystals, our DFT code's and VASP's mean charges of an element differed by 0.01 e in the median, and by about 0.3 e at most, in perchlorates, where our DFT code's match a calculation with all the electrons."}, "notes": ["A Bader charge is not an oxidation state: in a salt it's usually smaller, and in an alloy it also counts how the atoms share the space.", "Our own script averages the atoms' charges, and gives any maximum of the density on a bond between two like atoms of a non-metal or metalloid to those atoms.", "The remaining notes are on the crystal's structure and ground state.", "A crystal with this formula and space group has been made, but this one began from another, predicted structure, and needn't have the same arrangement of atoms.", "The gap in r²SCAN is typically 20 to 30% too narrow, by our tests."], "values": {"mean_charges_e": {"Sr": 1.72, "S": 4.07, "O": -1.45}, "mean_basin_volumes_Å3": {"Sr": 17.0, "S": 3.4, "O": 15.9}}, "structure": {"cell": {"a": 13.974, "b": 5.2, "c": 4.634}, "sites": [["Sr", "4c", 0.0959, 0.25, 0.2171], ["S", "4c", 0.3671, 0.25, 0.1497], ["O", "4c", 0.2705, 0.25, 0.2669], ["O", "4c", 0.3679, 0.25, 0.831], ["O", "8d", 0.0783, 0.5181, 0.7473]], "relaxed_in": "r²SCAN", "starting_structure": "a calculated one from the Alexandria database"}, "ground_state": {"method": "r²SCAN", "program": "our DFT code", "energy_above_hull_meV_per_atom": 43, "magnetic_order": "none"}, "notes_on_the_results": {"notes": ["The remaining notes are on the crystal's structure and ground state.", "The crystal lies 43 meV per atom above another structure of this formula, one built by analogy with a form of SrSeO₄, in space group P2_1/c."]}, "run_times": {"this_property": ["Our DFT code, r²SCAN single point with Bader charges (24 atoms, 120 k-points): 21 s on 16 vCPUs (Intel Xeon)."]}}